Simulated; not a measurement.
{"formula": "La2Pd3GeSi4", "space_group": "P-4m2", "property": "orbital make-up of the electronic states", "method": {"name": "r²SCAN, with Löwdin's projections of the states", "program": "our DFT code", "known_error": "In our tests on 61 crystals, our DFT code and VASP agreed within 0.05 eV on a centre and 1 point on a share nine times in ten, but another choice of orbitals often changes a share by 10 to 60% of itself, and typically moves a centre by 0.1 eV, or by 0.3 for an early metal's d and 0.7 for a metal's p."}, "notes": ["Our DFT code projects the states on free atoms' orbitals, made orthogonal by Löwdin's method, and our own script averages over energy, so counts and shares are approximate.", "A shell's centre is the mean energy of the middle 80% of its filled states, over all its element's atoms, and its marks are the means around their 10% and 90% points. Its count includes its share of the bonds, so a formally empty shell has one too.", "Energies are from the Fermi level, and states are counted down to −12 eV, or −17 for La 5d, Ge 4s, Ge 4p and Si 3p. A shell may have gaps between its marks, so its centre is a mean and needn't be a level. Weight in a distant band can pull a mark far out, and the centre too.", "Densities of states are of both spins, and are converged to about 5%, except beside narrow peaks and in dips. Those at the Fermi level are averaged over about 0.1 eV, so beside a steep edge they take in its tail.", "The rest of the states lies in shells that aren't named, such as most elements' outer s, or in no orbital, as between the atoms. Most metals' empty p shells aren't projected on, so their neighbours' counts and shares take in part of that weight.", "The d shell of La is wide enough to take in part of the neighbours' states, so its weight in the filled states and at the Fermi level can be too high.", "The f shell of La is empty in the free atom, so its count is mixed in from other states, and its weight in the filled states and at the Fermi level depends much on the projection."], "values": {"filled_shells": {"La 5d": {"electrons_per_atom": 2.3, "centre_eV": -2.8, "lower_mark_eV": -8.1, "upper_mark_eV": -0.5}, "La 4f": {"electrons_per_atom": 0.2, "centre_eV": -2.05, "lower_mark_eV": -5.8, "upper_mark_eV": -0.2}, "Pd 4d": {"electrons_per_atom": 9.2, "centre_eV": -4.13, "lower_mark_eV": -5.9, "upper_mark_eV": -2.3}, "Ge 4s": {"electrons_per_atom": 1.4, "centre_eV": -8.87, "lower_mark_eV": -11.6, "upper_mark_eV": -1.9}, "Ge 4p": {"electrons_per_atom": 2.6, "centre_eV": -4.49, "lower_mark_eV": -8.9, "upper_mark_eV": -1.3}, "Si 3p": {"electrons_per_atom": 2.7, "centre_eV": -3.5, "lower_mark_eV": -7.0, "upper_mark_eV": -0.8}}, "states_at_the_fermi_level_per_eV_per_atom": 0.36, "mean_states_per_eV_per_atom_in_ranges_from_the_fermi_level": {"−1.5 to 0 eV": 0.45, "−0.3 to 0 eV": 0.34, "0 to 0.3 eV": 0.34, "0 to 1.5 eV": 0.34}, "shares_at_the_fermi_level_percent": {"Si 3p": 34, "La 5d": 24, "Pd 4d": 16, "La 4f": 5, "Ge 4p": 4, "Ge 4s": 2, "the rest": 14}, "states_at_the_fermi_level_per_eV_per_atom_of_its_element": {"La 5d": 0.44, "La 4f": 0.097, "Pd 4d": 0.2, "Ge 4s": 0.064, "Ge 4p": 0.15, "Si 3p": 0.31}}, "structure": {"cell": {"a": 4.323, "c": 9.927}, "sites": [["La", "2g", 0, 0.5, 0.2544], ["Pd", "1a", 0, 0, 0], ["Pd", "2g", 0, 0.5, 0.6186], ["Ge", "1b", 0.5, 0.5, 0], ["Si", "1c", 0.5, 0.5, 0.5], ["Si", "1d", 0, 0, 0.5], ["Si", "2g", 0, 0.5, 0.8642]], "relaxed_in": "r²SCAN", "starting_structure": "a calculated one from the Alexandria database"}, "ground_state": {"method": "r²SCAN", "program": "our DFT code", "energy_above_hull_meV_per_atom": 52, "magnetic_order": "none"}, "notes_on_the_results": {"notes": ["Within 1.5 eV of the Fermi level the density of states, per eV and atom and averaged over about 0.1 eV, is highest (0.61) at the upper end of that range. Within 1.5 eV of the Fermi level it is lowest (0.24) at +0.45 eV."]}, "run_times": {"this_property": ["Our DFT code, r²SCAN single point with density of states (10 atoms, 256 k-points, 1,575-point k-mesh for the density of states): 24 s on 16 vCPUs (AMD EPYC)."]}}